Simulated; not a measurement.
{"formula": "CdVO3Cl", "space_group": "Pnma", "property": "band gap", "method": {"name": "HSE06, without phonons or spin–orbit coupling, but for the values that name the coupling", "program": "dft"}, "notes": ["HSE06's band edges were sought on its k-mesh, at points where the ground state's bands lie at or near their edges, and where its own levels pointed to a narrower gap. So a place that symmetry doesn't fix is usually taken from those bands, and is only rough.", "Coordinates of k are in the reciprocal axes of the conventional cell."], "values": {"band_gap_eV": 4.04, "gap_type": "indirect", "valence_top_at": "Γ", "conduction_bottom_at": "zone-boundary point k = (0, 0.5, 0)", "least_direct_gap_eV": 4.2, "least_direct_gap_at": "near k = (0.06, 0.34, 0.31)", "band_gap_with_spin_orbit_eV": 4.04}, "structure": {"cell": {"a": 15.822, "b": 3.643, "c": 6.864}, "sites": [["Cd", "4c", 0.1676, 0.25, 0.0769], ["V", "4c", 0.4962, 0.25, 0.8181], ["O", "4c", 0.0088, 0.25, 0.3953], ["O", "4c", 0.0786, 0.25, 0.822], ["O", "4c", 0.4074, 0.25, 0.6819], ["Cl", "4c", 0.2307, 0.25, 0.4401]], "relaxed_in": "r²SCAN", "starting_structure": "a calculated one from the Materials Project"}, "ground_state": {"method": "r²SCAN", "program": "dft", "energy_above_hull_meV_per_atom": 4, "band_gap_eV": 2.95, "magnetic_order": "none"}, "notes_on_the_results": {"notes": ["Spin–orbit coupling doesn't change the gap in r²SCAN on this structure, and so is taken not to change HSE06's."], "on_the_method": {"known_error": "In our tests on 35 oxides of early transition metals to which it gave over 4 eV, HSE06's gap was always wider than the measured one, mostly an edge of absorption, by 1.0 eV on average."}}, "run_times": {"this_property": ["HSE06 single point with band energies (24 atoms, 30 k-points, bands at 12 k-points): 67 s on 16 vCPUs (AMD EPYC).", "r²SCAN+SOC single point with band energies (24 atoms, 30 k-points, with a search for the band edges over many further k-points): 30 s on 16 vCPUs (AMD EPYC).", "Together these used 26 vCPU-minutes.", "Of these, the runs added for a study of the band edges with spin–orbit coupling (methods run: r²SCAN+SOC) used 8.0 vCPU-minutes.", "A calculation may also rest on runs that weren't added for it."]}}